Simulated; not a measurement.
{"formula": "Mg3ZrCo8", "space_group": "R3m", "property": "plasma frequency and Fermi velocity", "method": {"name": "r²SCAN", "program": "The DFT code and BoltzTraP2 26.3.1", "known_error": "In our tests on 28 metals, its plasma frequencies missed the measured ones by 13% in the median and were mostly too high, most of all in the magnets Fe and FeSn, at 1.7 and 2.6 times the measured."}, "notes": ["BoltzTraP2 interpolated the bands from 396 irreducible k-points. The sums over the Fermi surface are at 300 K, without spin–orbit coupling. The plasma frequency is Drude's, unscreened. All electrons are taken to have one mean free path λ, which isn't calculated. Correlations that make electrons heavier are left out.", "These are the figures of the magnetic order that is given, and can change much with that order.", "The remaining notes are on the crystal's structure and ground state.", "r²SCAN puts the magnetic metals Cr, Fe and Co too low in energy beside many of their compounds, so one that has been made can seem unstable, most of all where that element is among its competing phases.", "r²SCAN can give a metal moments that are too large, or that the real one lacks, and can choose the wrong order."], "structure": {"cell": {"a": 4.852, "c": 23.707}, "sites": [["Mg", "3a", 0, 0, 0], ["Mg", "3a", 0, 0, 0.1227], ["Mg", "3a", 0, 0, 0.4943], ["Zr", "3a", 0, 0, 0.6216], ["Co", "3a", 0, 0, 0.3097], ["Co", "3a", 0, 0, 0.8085], ["Co", "9b", 0.167, 0.833, 0.8925], ["Co", "9b", 0.1662, 0.8338, 0.3928]], "relaxed_in": "r²SCAN", "starting_structure": "a guess, made by putting other elements into a known structure and scaling its cell"}, "values": {"plasma_frequency_eV": 3.68, "rms_fermi_velocity_1e5_m_per_s": 2.79, "resistivity_times_mean_free_path_1e-16_ohm_m2": 12.7, "lowest_plasma_frequency_eV": 3.34, "highest_plasma_frequency_eV": 3.84, "resistivity_times_mean_free_path_along_best_axis_1e-16_ohm_m2": 11.5, "resistivity_times_mean_free_path_along_worst_axis_1e-16_ohm_m2": 16.1, "spin_polarisation_of_current_percent": 43}, "ground_state": {"method": "r²SCAN", "program": "dft", "energy_above_hull_meV_per_atom": 11, "magnetic_order": "ferromagnetic"}, "notes_on_the_results": {"notes": ["The plasma frequency is 3.84 eV in the ab plane and 3.34 along c, with a root mean square of 3.68.", "The resistivity times λ is 11.5 × 10⁻¹⁶ Ω m² in the ab plane and 16.1 along c, with a harmonic mean of 12.7.", "The mean plasma frequency is 3.11 eV for the majority spin and 1.97 eV for the minority spin, which add in squares. In these sums the two spins have 0.18 and 0.72 states per eV and atom, with root-mean-square velocities of 5.33 and 1.66 × 10⁵ m/s. With one relaxation time, the current's spin polarisation is 43%, in favour of the majority spin."]}, "run_times": {"this_property": ["r²SCAN single point with band energies, 5 runs (12 atoms, 500 k-points, spin-polarised): from 21 s (bands at 58 k-points) to 81 s (bands at 320 k-points) on 16 vCPUs, summing to 4.1 min.", "BoltzTraP2, band interpolation and Boltzmann transport, 3 runs (12 atoms, 18 bands): from 12 s (58 irreducible k-points) to 16 s (144 irreducible k-points) on 4 vCPUs (Intel Xeon), summing to 41 s.", "Together these used 68 vCPU-minutes."]}}